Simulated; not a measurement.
{"material": "bilayer ScPSe₄", "family": "van der Waals bilayers", "design": {"layer": "ScPSe4"}, "joint": "bilayer ScPSe₄", "method": "Two layers in vacuum, at 0 K, with their atoms and lattice relaxed in r²SCAN+rVV10 (PAW, 500 eV, and 700 eV for the lattice). They are also pressed up to 1.2 Å closer and relaxed again, and the lower minimum is kept. Stiffnesses are those between the layers' centres of mass, with each plane of atoms free to move as a whole, and that for shear is the mean of two directions. The parted layers keep the joint's lattice. Where a crystal has two unlike gaps that alternate, only one is calculated. Band gaps are found on a k-mesh, where any spin–orbit shift is r²SCAN's, and any shift to HSE06 is interpolated from a mesh that may be coarser. Energies and forces have no spin–orbit coupling or dipole correction. No other stacking, magnetic order or charge-density wave is sought.", "check_against_measurements": {"summary": "Against the shear modes of few-layer graphene, hBN and 18 stacks of chalcogenides, measured by Raman scattering or pump and probe, the mean shear stiffness was 38% off in a change between two of them, and it met the check's bar only without Bi₂Te₃ (Zhao et al., 2014), which had been set aside beforehand. It was too low in every case, and by 26 to 62% in the tellurides, among them MnBi₂Te₄ (Bartram et al., 2022), the only magnet or ternary, and one crystal's softer direction was threefold off (Froehlicher et al., 2017). Against breathing modes the normal stiffness was too low in 17 of 20 crystals, and most of its error is from Bi₂Te₃ and MnBi₂Te₄, whose measurements others contradict. The gap was 0.15 Å wider on average than 26 bulk crystals' (Crystallography Open Database), or 0.08 Å without the four whose outermost atoms are pnictogens. The work of separation missed its bar, and at 0.19 J/m² off in a change did no better than predicting none.", "properties": {"shear stiffness": {"bar": "met", "least_change_taken_as_resolved": "40%"}, "normal stiffness": {"bar": "missed, with an error in a change of 76% on all 20 crystals, against a bar of 28%, and 104% for predicting no change", "least_change_taken_as_resolved": "80%"}, "gap between the layers": {"bar": "missed, with an error in a change of 0.33 Å, against a bar of 0.15, and 0.64 for predicting no change", "least_change_taken_as_resolved": "0.35 Å"}}, "failed": {"work of separation": "an error in a change of 0.19 J/m², against a bar of 0.10 and 0.19 for predicting no change"}}, "start": "The layers began as they lie in a library's structure of the crystal, which a learned potential had relaxed. The library doesn't list that structure as measured. Their gap began at 2.28 Å. Once relaxed, they were pressed 1.2 Å closer and relaxed again, which led to the same energy, within 0.002 J/m².", "spins": "The calculation has no spin polarisation.", "k_mesh": [11, 8], "values": {"normal_stiffness_GPa_per_nm": 41.2, "breathing_mode_per_cm": 28.1, "breathing_mode_share_of_rigid_motion": 0.96, "shear_stiffness_GPa_per_nm": 13.6, "shear_modes_per_cm": [13.3, 17.9], "gap_between_outermost_nuclei_angstrom": 1.758, "nearest_atoms": "Se–Se", "nearest_distance_angstrom": 3.64, "work_of_separation_J_per_m2": 0.249, "rigid_pull_angstrom_and_J_per_m2": [[-0.366, 0.0445], [-0.186, 0.0096], [-0.006, 0.0], [0.174, 0.0059], [0.354, 0.0204], [0.534, 0.0394], [0.714, 0.0599], [0.894, 0.0803], [1.074, 0.0997]], "one_layer_as_it_lies_in_the_joint": {"method": "HSE06 plus r²SCAN's spin–orbit shift", "band_gap_eV": 2.06}, "bilayer": {"method": "HSE06 plus r²SCAN's spin–orbit shift", "band_gap_eV": 1.89}}, "structure_before_relaxing": {"lattice_angstrom": [[6.6353, 0.0, 0.0], [-5.5616, 6.8603, 0.0], [0.0, 0.0, 27.0]], "symbols": ["Sc", "Sc", "Se", "Se", "P", "P", "Se", "Se", "Se", "Se", "Se", "Se", "Sc", "Sc", "Se", "Se", "P", "P", "Se", "Se", "Se", "Se", "Se", "Se"], "positions_angstrom": [[1.898, 4.341, 9.35], [-1.232, 1.669, 10.22], [-3.236, 4.99, 7.209], [2.835, 1.625, 8.99], [-1.474, 4.688, 8.477], [2.14, 1.323, 11.092], [0.843, 3.094, 11.602], [-2.169, 4.386, 10.579], [-4.989, 6.6, 11.26], [0.093, 6.271, 8.309], [-0.177, 2.917, 7.967], [3.902, 1.021, 12.36], [1.695, 3.917, 16.78], [5.199, 1.244, 17.65], [-3.44, 4.565, 14.64], [2.631, 1.2, 16.421], [-1.678, 4.263, 15.908], [1.937, 0.898, 18.523], [0.639, 2.669, 19.033], [-2.373, 3.961, 18.01], [1.443, 6.175, 18.691], [-0.11, 5.846, 15.74], [-0.38, 2.492, 15.398], [3.699, 0.596, 19.791]], "layer": [0, 0, 0, 0, 0, 0, 0, 0, 0, 0, 0, 0, 1, 1, 1, 1, 1, 1, 1, 1, 1, 1, 1, 1]}, "structure": {"lattice_angstrom": [[6.5107, 0.0024, 0.0], [-5.4546, 6.7038, 0.0], [0.0, 0.0, 27.0]], "symbols": ["Sc", "Sc", "Se", "Se", "P", "P", "Se", "Se", "Se", "Se", "Se", "Se", "Sc", "Sc", "Se", "Se", "P", "P", "Se", "Se", "Se", "Se", "Se", "Se"], "positions_angstrom": [[1.844, 4.378, 9.584], [-1.243, 1.697, 10.472], [-3.195, 4.946, 7.431], [2.736, 1.631, 9.284], [-1.453, 4.694, 8.695], [2.053, 1.366, 11.375], [0.778, 3.142, 11.819], [-2.137, 4.432, 10.79], [-4.951, 6.503, 11.589], [0.082, 6.283, 8.503], [-0.169, 2.945, 8.208], [3.801, 1.066, 12.624], [1.699, 3.763, 16.534], [5.122, 1.084, 17.422], [-3.345, 4.394, 14.382], [2.593, 1.028, 16.216], [-1.597, 4.094, 15.631], [1.908, 0.766, 18.311], [0.625, 2.515, 18.798], [-2.281, 3.829, 17.722], [1.43, 5.883, 18.503], [-0.048, 5.661, 15.417], [-0.322, 2.318, 15.187], [3.651, 0.514, 19.575]], "layer": [0, 0, 0, 0, 0, 0, 0, 0, 0, 0, 0, 0, 1, 1, 1, 1, 1, 1, 1, 1, 1, 1, 1, 1]}, "run_times": ["r²SCAN+rVV10 relaxation of the lattice in the DFT code, 2 runs (24 atoms): 726 to 1,015 s each on 16 vCPUs (AMD EPYC).", "r²SCAN+rVV10 relaxation, 3 runs (12 to 24 atoms): 60 to 298 s each on 16 vCPUs (AMD EPYC, Intel Xeon).", "r²SCAN+rVV10 single points, 19 runs (24 atoms): 252 to 2,594 s each on 16 vCPUs (AMD EPYC, Intel Xeon).", "r²SCAN+rVV10 band edges, 4 runs (12 to 24 atoms): 22 to 120 s each on 16 vCPUs (AMD EPYC, Intel Xeon).", "r²SCAN spin–orbit band edges (12 atoms): 331 s on 16 vCPUs (AMD EPYC).", "HSE06 band edges, 2 runs (12 to 24 atoms): 406 to 2,997 s each on 16 vCPUs (AMD EPYC).", "r²SCAN spin–orbit band edges (24 atoms): 402 s on 60 vCPUs (AMD EPYC)."]}